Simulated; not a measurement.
{"formula": "Li2SrPuO6", "space_group": "R-3", "property": "band gap", "method": {"name": "HSE06, without phonons or spin–orbit coupling, but for the values that name the coupling", "program": "dft", "known_error": "In our three tests on gaps that end in an empty f level, HSE06 without spin–orbit coupling lay 0 to 1.1 eV above the measured optical gap."}, "notes": ["HSE06's band edges were sought on its k-mesh, at points where the ground state's bands lie at or near their edges, and where its own levels pointed to a narrower gap. So a place that symmetry doesn't fix is usually taken from those bands, and is only rough.", "The change that spin–orbit coupling makes to the gap is from HSE06 made self-consistent with it.", "Coordinates of k are in the reciprocal axes of the conventional cell.", "The remaining notes are on the crystal's structure and ground state.", "The ground state's two gaps alone don't show whether spin–orbit coupling has inverted the bands."], "structure": {"cell": {"a": 5.284, "c": 16.975}, "sites": [["Li", "6c", 0, 0, 0.1872], ["Sr", "3a", 0, 0, 0], ["Pu", "3b", 0, 0, 0.5], ["O", "18f", 0.0079, 0.313, 0.5633]], "relaxed_in": "r²SCAN", "starting_structure": "a calculated one from the Alexandria database"}, "values": {"band_gap_eV": 2.47, "gap_type": "indirect, but nearly direct", "valence_top_at": "near k = (0.2, 0.2, 0)", "conduction_bottom_at": "zone-boundary point k = (0, 0, 1.5)", "least_direct_gap_eV": 2.49, "least_direct_gap_at": "near k = (0.2, 0.2, 0)", "band_gap_with_spin_orbit_eV": 2.07, "gap_type_with_spin_orbit": "indirect", "least_direct_gap_with_spin_orbit_eV": 2.11}, "ground_state": {"method": "r²SCAN", "program": "dft", "energy_above_hull_meV_per_atom": 144, "band_gap_eV": 0.61, "band_gap_with_spin_orbit_eV": 0.38, "magnetic_order": "none"}, "run_times": {"this_property": ["HSE06 single point with band energies (10 atoms, 100 k-points, bands at 4 k-points): 32 s on 16 vCPUs (AMD EPYC).", "HSE06+SOC single point with band energies (10 atoms, 100 k-points, bands at 2 k-points): 3.7 min on 16 vCPUs (Intel Xeon).", "Together these used 67 vCPU-minutes."]}}